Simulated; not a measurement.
{"formula": "ScPtIn2", "space_group": "Cmcm", "property": "relaxed structure and formation energy", "method": {"name": "r²SCAN", "program": "dft", "known_error": "On alloys and other crystals with few anions or none in our tests, it missed measured formation enthalpies by 0.05 eV per atom and volumes by 1.5% on average. Its competing phases and elements may have used any of our builds. Put on one zero, their energies agreed within 0.13 meV per atom in nine of ten, but about one magnetic run in fifty ended in another state."}, "notes": ["A learned potential took the relaxation's first steps, and DFT finished it. No distortion of lower symmetry was looked for, except any that an order of spins or orbitals brings, so the crystal may be unstable against one.", "The values with spin–orbit coupling rest on a further run, with no atom moved. All the others leave it out.", "The hull is built from a list of measured and predicted phases of these elements, in the same method. Most of those were relaxed by a learned potential and then loosely by DFT, which in a few left the potential's cell as it was.", "In our tests the cohesive energies of 22 transition metals missed by 0.4 eV per atom on average, and a compound carries its elements' errors in proportion.", "The states at the Fermi level are averaged over about 0.1 eV.", "The formation energy is relative to hcp Sc (ferromagnetic in r²SCAN, unlike the real metal; the moments lower that metal by about 40 meV per Sc atom), fcc Pt and tetragonal In.", "Our list of phases has no other structure of this formula, so none was compared."], "structure": {"cell": {"a": 4.268, "b": 10.137, "c": 7.63}, "sites": [["Sc", "4c", 0, 0.0722, 0.25], ["Pt", "4c", 0, 0.7844, 0.25], ["In", "8f", 0, 0.3638, 0.0478]], "relaxed_in": "r²SCAN", "before_relaxation": {"source": "a calculated one from the Alexandria database", "space_group": "Cmcm", "cell": {"a": 4.222, "b": 10.167, "c": 7.849}, "sites": [["Sc", "4c", 0, 0.0713, 0.25], ["Pt", "4c", 0, 0.7787, 0.25], ["In", "8f", 0, 0.3639, 0.0486]]}}, "values": {"formation_energy_eV_per_atom": -0.758, "energy_above_hull_meV_per_atom": 39, "cohesive_energy_eV_per_atom": 4.38, "band_gap_eV": 0.0, "states_at_fermi_level_per_eV_per_atom": 0.41, "unenhanced_sommerfeld_coefficient_mJ_per_K2_per_mol_of_atoms": 0.96, "density_g_per_cm3": 9.45, "volume_Å3_per_atom": 20.63, "magnetic_order": "none", "formation_energy_with_spin_orbit_eV_per_atom": -0.751, "band_gap_with_spin_orbit_eV": 0.0, "states_at_fermi_level_with_spin_orbit_per_eV_per_atom": 0.42, "dimensions_of_bonding": 3, "is_polar": false, "nearest_neighbours_Å": {"Pt–In": 2.72, "Sc–Pt": 2.92}, "neighbours": {"Sc": "3 Pt (1 at 2.92 and 2 at 3.03 Å) and 10 In (4 at 3.18, 2 at 3.33 and 4 at 3.38 Å)", "Pt": "6 In (2 at 2.72 and 4 at 2.75 Å) and 3 Sc (1 at 2.92 and 2 at 3.03 Å)", "In": "3 Pt (1 at 2.72 and 2 at 2.75 Å), 4 In (1 at 2.86, 1 at 3.09 and 2 at 3.23 Å) and 5 Sc (2 at 3.18, 1 at 3.33 and 2 at 3.38 Å)"}, "lowest_mixture_of_other_formulas": [{"formula": "Sc3Pt2In3", "space_group": "P-62m", "share_of_atoms": 0.6, "formation_energy_eV_per_atom": -0.958, "structure_is_from": "OQMD"}, {"formula": "PtIn2", "space_group": "Fm-3m", "share_of_atoms": 0.3, "formation_energy_eV_per_atom": -0.608, "structure_is_from": "the Materials Project"}, {"formula": "ScIn3", "space_group": "Pm-3m", "share_of_atoms": 0.1, "formation_energy_eV_per_atom": -0.396, "structure_is_from": "the Materials Project"}], "energy_above_that_mixture_meV_per_atom": 39}, "notes_on_the_results": {"notes": ["No lower state came from starting with parallel or opposed spins."]}, "run_times": {"relaxation_and_ground_state": ["The learned potential PET-MAD, first guess at the structure, which DFT may not use (8 atoms): 14 s on 4 vCPUs (AMD EPYC).", "r²SCAN single point, 8 runs (8 atoms): from 7 s (72 k-points, spin-polarised) to 25 s (540 k-points) on 4 vCPUs (AMD EPYC), summing to 2.0 min.", "r²SCAN single point, 4 runs (16 atoms, spin-polarised, light settings): from 12 s (120 k-points) to 18 s (128 k-points) on 16 vCPUs (AMD EPYC), summing to 56 s.", "r²SCAN relaxation, 2 runs (8 atoms): 12 s (240 k-points, 7 steps) and 15 s (540 k-points, 5 steps) on 16 vCPUs (AMD EPYC).", "r²SCAN single point with band energies (8 atoms, 288 k-points, bands at 244 k-points): 8 s on 16 vCPUs (AMD EPYC).", "r²SCAN single point with density of states (8 atoms, 108 k-points, 864-point k-mesh for the density of states): 25 s on 4 vCPUs (AMD EPYC).", "r²SCAN+SOC single point with density of states (8 atoms, 108 k-points, 864-point k-mesh for the density of states): 21 s on 16 vCPUs (AMD EPYC).", "Together these used 40 vCPU-minutes."]}}